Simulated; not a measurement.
{"formula": "Li8N2Se", "space_group": "I4_1md", "property": "core-level shift in X-ray photoemission", "of": {"line": "N 1s", "reference": "TiN, in space group 225"}, "method": {"name": "r²SCAN without spin–orbit coupling, with a core electron taken out of one atom in a supercell of 88 atoms, and the valence electrons relaxed (ΔSCF). Our own script subtracts the reference crystal's result", "program": "VASP 6.6.1, with our DFT code and pydefect 0.10.1 for a charged supercell's images", "known_error": "In our tests on 31 lines of mostly covalent crystals with a gap and no oxygen or halogen, it missed the measured shifts by 0.3 eV on average, usually too high, and by about 0.9 in diamond, AlN and ZnS, while in ionic oxides most shifts were about 1 eV too high."}, "notes": ["The hole leaves the supercell charged. The screening part includes a correction of +0.42 eV for its periodic images, with the electrons' permittivity of 5.0 that our DFT code gives in r²SCAN.", "Counted from the valence band's top, as the known error's measurements of such crystals are too, a shift tells as much of that top as of the atom's charge. Counted from the Fermi level, as most spectra are, the line would lie higher by up to that top's real distance from the conduction band. The top is r²SCAN's, whose error differs between kinds of state, so a small shift between two crystals with unlike tops may be the functional's.", "A positive shift is a higher binding energy than the reference's. The initial-state part is from the level's depth in the ground state, and the screening part is positive where the hole is screened less well than in the reference. Satellites, vibrations and surfaces are left out.", "The level's depth is from the crystal's own cell, and the screening part from two runs of the supercell with the same settings, with the hole and without. There the hole's atom is a species of its own, and the others may have softer PAW files.", "The reference was calculated at its measured structure.", "The remaining notes are on the crystal's structure and ground state.", "The gap in r²SCAN is typically 20 to 30% too narrow, by our tests."], "values": {"binding_energy_from_the_valence_band_top_eV": 394.45, "binding_energy_shift_eV": -2.72, "initial_state_part_eV": -3.58, "screening_part_eV": 0.86, "counted_from": "the valence band's top", "reference_counted_from": "the Fermi level"}, "structure": {"cell": {"a": 7.02, "c": 9.897}, "sites": [["Li", "4a", 0, 0, 0], ["Li", "4a", 0, 0, 0.4229], ["Li", "8b", 0, 0.1533, 0.1935], ["Li", "16c", 0.1881, 0.2353, 0.5584], ["N", "8b", 0, 0.2685, 0.3841], ["Se", "4a", 0, 0, 0.7349]], "relaxed_in": "r²SCAN", "starting_structure": "a calculated one from the Materials Project"}, "ground_state": {"method": "r²SCAN", "program": "our DFT code", "energy_above_hull_meV_per_atom": 0, "magnetic_order": "none"}, "run_times": {"this_property": ["Our DFT code, r²SCAN DFPT permittivity and Born charges with their ground state (22 atoms, 75 k-points, further k-points of its own for the field's response): 16 s on 16 vCPUs (AMD EPYC).", "pydefect, image-charge correction: 2 s on 4 vCPUs (AMD EPYC).", "Its runs, timed or not, include those on its reference."]}}